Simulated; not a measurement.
{"formula": "Ca2Zn6In", "space_group": "P-3m1", "property": "optical response and colour of a metal", "method": {"name": "r²SCAN", "program": "dft", "known_error": "In our tests on 21 metals, its reflectance near 633 nm missed the measured one by 4 percentage points in the median, but by 19 to 28 in copper, TiN and AuAl₂, and in an earlier test by 38 in VN."}, "notes": ["The spectrum is that of independent particles, without local fields or spin–orbit coupling. The free electrons' damping isn't calculated, but taken as 0.1 eV. The transitions between bands are smeared by 0.1 eV, and their lifetimes, which would smooth peaks and dips, are left out.", "A reflectance is a flat surface's at normal incidence, and the colour is that of its mirror reflection in daylight. They and ε are means over polarisations. The film is free-standing and has that mean ε, and the sunlight is AM1.5G. The sphere is far smaller than the wavelength, and a value for a range is a mean over photon energy.", "The lowest plasmon is taken as the first energy at which ε₁ rises through zero with an ε₂ under 2, or under 5 if that zero is sharp. The strongest peak of energy loss can lie far higher. Over 8 eV ε₁ often grazes zero, so the plasmon can be many eV wide, and another zero could have counted. Its energy hasn't been tested against measurement."], "structure": {"cell": {"a": 5.784, "c": 6.016}, "sites": [["Ca", "2d", "1/3", "2/3", 0.1479], ["Zn", "6i", 0.1833, 0.8167, 0.6473], ["In", "1a", 0, 0, 0]], "relaxed_in": "r²SCAN", "starting_structure": "a calculated one from the Alexandria database"}, "values": {"unscreened_plasma_energy_of_free_electrons_eV": 5.26, "least_unscreened_plasma_energy_over_polarisations_eV": 5.21, "polarisation_of_plasmon_and_onset": "none, as they are those of the mean ε", "lowest_plasmon_eV": 11.78, "interband_onset_eV": null, "reflectance_percent": {"450 nm": 66, "550 nm": 73, "633 nm": 77, "650 nm": 78}, "permittivity_at_633_nm": {"ε1": -19, "ε2": 16}, "interband_ε2": {"0.5 eV": 94, "0.75 eV": 76, "1 eV": 66, "1.25 eV": 49, "1.5 eV": 30, "2 eV": 15, "3 eV": 9.7, "5 eV": 3.9}, "plasmonic_quality_−ε1/ε2_at_633_nm": 1.2, "colour_CIELAB": {"L*": 89, "a*": 0, "b*": 6, "C*": 6}, "sunlight_absorbed_by_an_opaque_piece_percent": 24, "daylight_through_a_10_nm_film_percent": 25, "width_of_hyperbolic_range_eV": 0.0, "absorption_of_a_small_sphere_in_water_um2_per_um3": {"400 to 700 nm": 16, "700 to 1350 nm": 2.5}, "mean_interband_ε2_from_800_to_2500_nm": 61}, "ground_state": {"method": "r²SCAN", "program": "dft", "energy_above_hull_meV_per_atom": 56, "magnetic_order": "none"}, "notes_on_the_results": {"notes": ["The free electrons' plasma energy is 5.26 eV (5.2 across c and 5.4 along c). With the transitions between bands, the lowest plasmon lies at 11.78 eV, where the mean ε₁ rises through zero and ε₂, with the free electrons' part, is 0.52.", "The mean ε₂ of the transitions between bands is already over 1 at 0.3 eV, the lowest energy that is looked at, so no onset is given. A clear window, in which it stays under 1 just above the plasmon, is looked for only where the plasmon lies under 5 eV.", "At 633 nm, depending on the polarisation, it reflects 76% across c and 79% along c, a contrast of 3 points.", "The absorption of a small sphere of it in water has no strong, clear peak between 0.5 and 5 eV, but rises to 136 μm² per μm³ by 5 eV. The sphere's plasmon needs ε₁ near −3.5 and a small ε₂."]}, "run_times": {"this_property": ["r²SCAN single point with independent-particle optics (9 atoms, 448 k-points, 115 bands, k·p interpolation between the k-points): 71 s on 4 vCPUs (AMD EPYC)."]}}